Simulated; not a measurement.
{"formula": "CsNiScBr6", "space_group": "P312", "property": "magnetic ground state among collinear orders", "method": {"name": "r²SCAN+U+rVV10 (U = 2.4 eV on Ni)", "program": "dft", "known_error": "On oxides and halides with a U in our tests, it told rightly whether a magnet has a net moment or is an antiferromagnet in 158 of 184, missed measured ordered moments by 0.3 μB on average, and gave an order to 10 of 11 that really have none. Its competing phases and elements may have used any of our builds. Put on one zero, their energies agreed within 0.13 meV per atom in nine of ten, but about one magnetic run in fifty ended in another state."}, "notes": ["The moments are spins alone, and a site's is that within a sphere whose radius is about 0.4 of its atom's shortest bond.", "In our tests on five chlorides and bromides, the gap in r²SCAN with a U was up to 1.5 eV too narrow."], "caution": "Some of these results are doubtful; see the notes after them.", "values": {"magnetic_order": "ferromagnetic", "kind_of_order_is_decided_in_this_method": false, "net_moment_μB_per_formula_unit": 2.0, "magnetisation_T": 0.073, "site_moments_μB": {"Ni": 1.65, "Br": 0.04}, "list_of_orders": [{"order": "spins opposed in none of the Ni–Ni pairs at 6.69 Å and all at 8.18 Å", "energy_meV_per_magnetic_atom": 0.0}, {"order": "parallel spins", "energy_meV_per_magnetic_atom": 0}, {"order": "spins opposed in 2/3 of the Ni–Ni pairs at 6.69 Å and none at 8.18 Å", "energy_meV_per_magnetic_atom": 0.1}, {"order": "spins opposed in 2/3 of the Ni–Ni pairs at 6.69 Å and all at 8.18 Å", "energy_meV_per_magnetic_atom": 0.1}]}, "structure": {"cell": {"a": 6.691, "c": 8.179}, "sites": [["Cs", "1a", 0, 0, 0], ["Ni", "1d", "1/3", "2/3", 0.5], ["Sc", "1f", "2/3", "1/3", 0.5], ["Br", "6l", 0.0088, 0.3679, 0.6824]], "relaxed_in": "r²SCAN+U+rVV10 (U = 2.4 eV on Ni)", "starting_structure": "a calculated one from the Alexandria database"}, "ground_state": {"method": "r²SCAN+U+rVV10", "program": "dft", "energy_above_hull_meV_per_atom": 66}, "notes_on_the_results": {"notes": ["By their coarse meshes of k-points, the list's energies can be several meV off.", "The lowest orders that were compared lie within 1 meV per magnetic atom of each other, so in this method the crystal would order only below about 10 K, if at all, unless other pairs of spins couple more strongly.", "The magnetic order is undecided, since the lowest states are too close to rank with confidence. One of them has opposed spins and no net moment, and the values are for another.", "This is the lowest state found from five collinear starts. The list's distances and energies, per Ni, are from rougher runs with fewer k-points, on the structure relaxed from parallel spins. With the full k-points, and relaxed only where that promised a gain, the best other state lies within 0.1 meV per Ni of it. In the rougher runs, an opposed order at +0.1 meV per Ni has a gap in r²SCAN+U+rVV10 that is 0.05 eV wider than parallel spins'. The list leaves out the state without moments, which lies at +2151."]}}